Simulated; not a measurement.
{"formula": "CuZn2(AsO4)2", "space_group": "P-1", "property": "band gap and magnetic moments under pressure", "method": {"name": "r²SCAN, from cells of slightly less and more volume with the shape and atoms relaxed, at 0 K", "program": "dft", "known_error": "In our tests of r²SCAN on nine mostly stiff crystals without moments, the gap's dE/d ln V was on average 1.0 eV from the measured one and its dE/dP 7 meV per GPa, though a soft crystal's error per GPa can be many times that, and those tests say nothing of a magnet's slopes."}, "notes": ["The remaining notes are on the crystal's structure and ground state.", "r²SCAN can choose the wrong magnetic order, or give one to a crystal that really has none."], "caution": "Some of these results are doubtful; see the notes after them.", "values": {"gap_slope_with_pressure_meV_per_GPa": 8.2, "gap_slope_with_log_volume_eV": -0.64, "least_direct_gap_slope_with_log_volume_eV": -0.89, "log_moment_slope_with_log_volume": 0.04, "hydrostatic_bulk_modulus_GPa": 78.1}, "structure": {"cell": {"a": 5.072, "b": 5.303, "c": 6.69, "alpha": 69.7, "beta": 86.91, "gamma": 67.95}, "sites": [["Cu", "1a", 0, 0, 0], ["Zn", "2i", 0.2707, 0.2364, 0.3132], ["As", "2i", 0.3639, 0.3602, 0.7752], ["O", "2i", 0.1319, 0.6985, 0.6521], ["O", "2i", 0.2329, 0.2073, 0.0068], ["O", "2i", 0.3164, 0.6284, 0.1666], ["O", "2i", 0.4096, 0.1543, 0.6215]], "relaxed_in": "r²SCAN", "starting_structure": "a measured one from the Crystallography Open Database"}, "ground_state": {"method": "r²SCAN", "program": "dft", "energy_above_hull_meV_per_atom": 0, "band_gap_eV": 1.81, "magnetic_order": "antiferromagnetic"}, "notes_on_the_results": {"notes": ["With 2% less and more volume (steps of 0.02 in ln V), and the shape and atoms relaxed, in the same magnetic order, the pressure changes by +1.62 and −1.50 GPa, which is a bulk modulus of 78.1 GPa. Each 1% of volume changes a by 0.20%, b by 0.35% and c by 0.38%, and the angles too.", "The r²SCAN gap changes by +13 meV when squeezed and by −13 meV when stretched, so dE/d ln V is −0.64 eV and dE/dP is 8.2 meV per GPa.", "The least direct gap changes by +18 meV when squeezed and by −18 meV when stretched, so its dE/d ln V is −0.89 eV and its dE/dP is 11.4 meV per GPa.", "The integral of the spin density's size, which is 0.08 μB per atom, changes by −0.08% when squeezed and by +0.08% when stretched, so d ln m/d ln V is 0.04.", "A slope of under 1 eV in the volume is within the method's error, so even its sign is unsure.", "The remaining notes are on the crystal's structure and ground state.", "Without a U, the gap in r²SCAN of a compound with moments on an open d shell can be several times too narrow."]}, "run_times": {"this_property": ["r²SCAN relaxation in a fixed cell, 11 runs (26 atoms, 144 k-points, spin-polarised): from 33 s (3 steps) to 66 s (5 steps) on 16 vCPUs (AMD EPYC), summing to 9.5 min.", "r²SCAN single point with band energies, 3 runs (26 atoms, 144 k-points, bands at 82 k-points, spin-polarised): 31 to 39 s each on 16 vCPUs (AMD EPYC), summing to 1.8 min.", "Together these used 3.0 vCPU-hours."]}}